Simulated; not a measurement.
{"formula": "Na2SrOsO6", "space_group": "P2_1/c", "property": "orbital make-up of the electronic states", "method": {"name": "r²SCAN, with Löwdin's projections of the states", "program": "our DFT code", "known_error": "In our tests on 61 crystals, our DFT code and VASP agreed within 0.05 eV on a centre and 1 point on a share nine times in ten, but another choice of orbitals often changes a share by 10 to 60% of itself, and typically moves a centre by 0.1 eV, or by 0.3 for an early metal's d and 0.7 for a metal's p."}, "notes": ["Our DFT code projects the states on free atoms' orbitals, made orthogonal by Löwdin's method, and our own script averages over energy, so counts and shares are approximate.", "A shell's centre is the mean energy of the middle 80% of its filled states, over all its element's atoms, and its marks are the means around their 10% and 90% points. Its count includes its share of the bonds, so a formally empty shell has one too.", "What a shell has below the lowest energy that is counted, as in the 2s bands of N, O and F, is left out, so its count can be short.", "Energies are from the valence-band top, and states are counted down to −12 eV. A shell may have gaps between its marks, so its centre is a mean and needn't be a level. Weight in a distant band can pull a mark far out, and the centre too.", "The shares of the highest filled and the lowest empty state are means over any states that are degenerate with them. Those within 0.3 eV can differ, since a flatter band nearby can outweigh that state.", "The rest of the states lies in shells that aren't named, such as most elements' outer s, or in no orbital, as between the atoms. Most metals' empty p shells aren't projected on, so their neighbours' counts and shares take in part of that weight.", "The empty d shell of Sr is projected on for the shares, and not for the counts.", "The d shell of Sr is wide enough to take in part of the neighbours' states, so its weight in the filled states can be too high.", "These states are calculated without spin–orbit coupling, which would split Os 5d.", "The remaining notes are on the crystal's structure and ground state.", "The gap in r²SCAN is typically 20 to 30% too narrow, by our tests."], "structure": {"cell": {"a": 5.593, "b": 5.93, "c": 9.835, "beta": 124.3}, "sites": [["Na", "4e", 0.2264, 0.0468, 0.7343], ["Sr", "2a", 0, 0, 0], ["Os", "2d", 0.5, 0, 0.5], ["O", "4e", 0.1834, 0.1567, 0.4608], ["O", "4e", 0.2765, 0.7407, 0.42], ["O", "4e", 0.3994, 0.0712, 0.2904]], "relaxed_in": "r²SCAN", "starting_structure": "a calculated one from the Alexandria database"}, "values": {"filled_shells": {"Os 5d": {"electrons_per_atom": 4.6, "centre_eV": -5.43, "lower_mark_eV": -5.7, "upper_mark_eV": -5.2}, "O 2p": {"electrons_per_atom": 4.9, "centre_eV": -1.92, "lower_mark_eV": -5.4, "upper_mark_eV": -0.2}}, "shares_within_0.3_eV_of_the_valence_band_top_percent": {"O 2p": 98, "Sr 4d": 1, "the rest": 1}, "shares_within_0.3_eV_of_the_conduction_band_bottom_percent": {"Os 5d": 46, "O 2p": 40, "Sr 4d": 10, "the rest": 4}, "shares_of_the_highest_filled_state_percent": {"O 2p": 98, "Os 5d": 1, "the rest": 2}, "shares_of_the_lowest_empty_state_percent": {"Os 5d": 48, "O 2p": 34, "Sr 4d": 13, "the rest": 5}}, "ground_state": {"method": "r²SCAN", "program": "our DFT code", "energy_above_hull_meV_per_atom": 24, "magnetic_order": "none"}, "run_times": {"this_property": ["Our DFT code, r²SCAN single point with density of states, 2 runs (20 atoms, 75 k-points, 700-point k-mesh for the density of states): 18 to 52 s each on 16 vCPUs.", "Of these, the runs added for the analysis of the shells (methods run: r²SCAN) used 14 vCPU-minutes.", "Of these, the runs added for the analysis of the band edges (methods run: r²SCAN) used 4.8 vCPU-minutes.", "A calculation may also rest on runs that weren't added for it."]}}